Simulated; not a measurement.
{"formula": "Ba3Cu2P4", "space_group": "C2/m", "property": "orbital make-up of the electronic states", "method": {"name": "r²SCAN, with Löwdin's projections of the states", "program": "our DFT code", "known_error": "In our tests on 61 crystals, our DFT code and VASP agreed within 0.05 eV on a centre and 1 point on a share nine times in ten, but another choice of orbitals often changes a share by 10 to 60% of itself, and typically moves a centre by 0.1 eV, or by 0.3 for an early metal's d and 0.7 for a metal's p."}, "notes": ["Our DFT code projects the states on free atoms' orbitals, made orthogonal by Löwdin's method, and our own script averages over energy, so counts and shares are approximate.", "A shell's centre is the mean energy of the middle 80% of its filled states, over all its element's atoms, and its marks are the means around their 10% and 90% points. Its count includes its share of the bonds, so a formally empty shell has one too.", "Energies are from the Fermi level, and states are counted down to −12 eV, or −17 for Ba 5p and P 3p. A shell may have gaps between its marks, so its centre is a mean and needn't be a level. Weight in a distant band can pull a mark far out, and the centre too.", "Densities of states are of both spins, and are converged to about 5%, except beside narrow peaks and in dips. Those at the Fermi level are averaged over about 0.1 eV, so beside a steep edge they take in its tail.", "The rest of the states lies in shells that aren't named, such as most elements' outer s, or in no orbital, as between the atoms. Most metals' empty p shells aren't projected on, so their neighbours' counts and shares take in part of that weight.", "The empty d shell of Ba is projected on for the shares, and not for the counts.", "The d shell of Ba is wide enough to take in part of the neighbours' states, so its weight at the Fermi level can be too high.", "These states are calculated without spin–orbit coupling, which would split Ba 5p."], "structure": {"cell": {"a": 11.794, "b": 4.197, "c": 8.391, "beta": 90.69}, "sites": [["Ba", "2a", 0, 0, 0], ["Ba", "4i", 0.338, 0, 0.3294], ["Cu", "4i", 0.388, 0, 0.7203], ["P", "4i", 0.0603, 0, 0.3869], ["P", "4i", 0.279, 0, 0.947]], "relaxed_in": "r²SCAN", "starting_structure": "a calculated one from the Alexandria database"}, "values": {"filled_shells": {"Ba 5p": {"electrons_per_atom": 6.0, "centre_eV": -14.1, "lower_mark_eV": -14.7, "upper_mark_eV": -12.9}, "Cu 3d": {"electrons_per_atom": 9.7, "centre_eV": -3.8, "lower_mark_eV": -4.7, "upper_mark_eV": -2.7}, "P 3p": {"electrons_per_atom": 4.2, "centre_eV": -3.79, "lower_mark_eV": -7.7, "upper_mark_eV": -1.5}}, "states_at_the_fermi_level_per_eV_per_atom": 0.38, "mean_states_per_eV_per_atom_in_ranges_from_the_fermi_level": {"−1.5 to 0 eV": 0.22, "−0.3 to 0 eV": 0.28, "0 to 0.3 eV": 0.45, "0 to 1.5 eV": 0.48}, "shares_at_the_fermi_level_percent": {"Ba 5d": 65, "P 3p": 16, "Cu 3d": 3, "the rest": 17}, "states_at_the_fermi_level_per_eV_per_atom_of_its_element": {"Ba 5d": 0.75, "Cu 3d": 0.052, "P 3p": 0.14}}, "ground_state": {"method": "r²SCAN", "program": "our DFT code", "energy_above_hull_meV_per_atom": 81, "magnetic_order": "none"}, "notes_on_the_results": {"notes": ["Within 1.5 eV of the Fermi level the density of states, per eV and atom and averaged over about 0.1 eV, is highest (0.83) at the lower end of that range. Within 1.5 eV of the Fermi level it is lowest (0.062) at −0.65 eV."]}, "run_times": {"this_property": ["Our DFT code, r²SCAN single point with density of states, 2 runs (9 atoms, 405 k-points, 2,312-point k-mesh for the density of states): 38 to 42 s each on 16 vCPUs (AMD EPYC).", "Of these, the runs added for the analysis of the shells (methods run: r²SCAN) used 10 vCPU-minutes.", "Of these, the runs added for the analysis of the Fermi level (methods run: r²SCAN) used 11 vCPU-minutes.", "A calculation may also rest on runs that weren't added for it."]}}